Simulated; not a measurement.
{"formula": "CaMg2Ga2N4", "space_group": "Cm", "property": "Bader charges", "method": {"name": "r²SCAN, with Bader's analysis of the density", "program": "our DFT code", "known_error": "In our tests on over 100 crystals, our DFT code's and VASP's mean charges of an element differed by 0.01 e in the median, and by about 0.3 e at most, in perchlorates, where our DFT code's match a calculation with all the electrons."}, "notes": ["Sites are numbered by element in the order of the structure's list, and are given only where an element's atoms differ by 0.05 e or more.", "A Bader charge is not an oxidation state: in a salt it's usually smaller, and in an alloy it also counts how the atoms share the space.", "Our own script averages the atoms' charges, and gives any maximum of the density on a bond between two like atoms of a non-metal or metalloid to those atoms.", "The remaining notes are on the crystal's structure and ground state.", "The gap in r²SCAN is typically 20 to 30% too narrow, by our tests."], "structure": {"cell": {"a": 11.35, "b": 3.291, "c": 8.157, "beta": 132.48}, "sites": [["Ca", "2a", 0, 0, 0], ["Mg", "2a", 0.2049, 0, 0.8536], ["Mg", "2a", 0.6699, 0, 0.4882], ["Ga", "2a", 0.4126, 0, 0.6173], ["Ga", "2a", 0.8525, 0, 0.2175], ["N", "2a", 0.2808, 0, 0.6911], ["N", "2a", 0.4386, 0, 0.1908], ["N", "2a", 0.6272, 0, 0.9137], ["N", "2a", 0.8484, 0, 0.4473]], "relaxed_in": "r²SCAN", "starting_structure": "a calculated one, made by putting other elements into a structure from the Materials Project or the Crystallography Open Database and relaxing it with the learned potential PET-OMat"}, "values": {"mean_charges_e": {"Ca": 1.5, "Mg": 1.68, "Ga": 1.54, "N": -1.99}, "charges_of_unlike_sites_e": {"N1": -2.18, "N2": -1.97, "N3": -2.03, "N4": -1.77}, "mean_basin_volumes_Å3": {"Ca": 12.8, "Mg": 5.2, "Ga": 9.9, "N": 17.4}}, "ground_state": {"method": "r²SCAN", "program": "our DFT code", "energy_above_hull_meV_per_atom": 14, "magnetic_order": "none"}, "run_times": {"this_property": ["Our DFT code, r²SCAN single point with Bader charges (9 atoms, 375 k-points): 26 s on 4 vCPUs (AMD EPYC)."]}}